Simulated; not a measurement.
{"material": "amorphous Si₅₀B₂₅Na₂₅ oxide", "nominal_atomic_percent": {"B": 10.0, "Na": 10.0, "O": 60.0, "Si": 20.0}, "how_its_cells_were_made": "The learned potential PET-MAD-S 1.6 cooled 6 melts of about 100 atoms (starting temperature 3900 to 4400 K) at 110 to 120 K/ps, with its pressure corrected to DFT's, to 45% of their starting temperature, and then to 300 K in a few ps. VASP, in r²SCAN+rVV10 without spin, then relaxed each glass's atoms and volume at 0 K. Springs kept the hot anions from pairing. So fast a quench leaves more disorder than a real glass has, and the composition may really crystallise or unmix.", "cell": "Number 4 of 6. One cell's values scatter about the glass's.", "atoms_in_the_cell": {"B": 10, "Na": 10, "O": 60, "Si": 20}, "structure": {"method": "A learned potential's quench, last relaxed in r²SCAN+rVV10 by our DFT code.", "cubic_cell_side_angstrom": 11.111, "positions_angstrom": {"B": [[5.4, 8.36, 5.77], [4.9, 4.08, 4.19], [1.78, 6.04, 10.57], [3.63, 9.45, 0.2], [3.67, 0.75, 5.46], [1.26, 9.68, 0.23], [10.92, 1.92, 0.96], [10.14, 3.11, 4.71], [8.9, 1.94, 10.5], [2.56, 1.7, 6.62]], "Na": [[3.28, 0.95, 0.51], [0.77, 3.89, 8.61], [6.05, 0.37, 11.03], [2.09, 7.76, 2.31], [1.47, 4.46, 5.71], [3.2, 10.18, 8.32], [0.83, 10.27, 5.21], [4.59, 2.8, 8.07], [10.45, 7.32, 10.93], [9.6, 6.49, 7.71]], "O": [[5.04, 0.96, 1.93], [9.91, 10.16, 9.16], [0.93, 10.42, 7.46], [10.17, 9.74, 3.38], [2.33, 7.94, 7.2], [2.16, 2.75, 7.25], [1.28, 9.85, 10.0], [4.17, 10.23, 10.42], [3.31, 6.21, 5.57], [9.13, 3.92, 8.15], [4.12, 8.22, 0.65], [6.63, 8.95, 0.57], [6.62, 2.07, 3.83], [5.14, 2.25, 10.17], [0.11, 8.04, 8.57], [7.63, 9.04, 3.2], [10.93, 3.98, 4.03], [8.1, 0.96, 9.84], [3.83, 0.96, 6.84], [0.1, 9.44, 0.94], [3.54, 3.31, 0.88], [4.6, 4.86, 10.26], [7.8, 10.51, 7.7], [8.87, 9.07, 5.64], [8.74, 7.59, 1.39], [8.79, 10.27, 1.22], [10.34, 3.12, 6.07], [9.6, 1.32, 7.77], [2.43, 9.76, 0.93], [2.19, 6.5, 9.31], [1.44, 6.83, 0.44], [5.74, 7.19, 9.83], [4.11, 8.72, 5.57], [6.09, 3.9, 1.08], [4.3, 2.95, 3.76], [6.92, 4.89, 9.07], [6.28, 9.37, 5.98], [1.51, 4.31, 2.14], [7.76, 2.57, 6.27], [10.91, 0.78, 1.93], [2.32, 1.14, 5.31], [10.34, 3.09, 1.57], [5.35, 5.06, 3.35], [1.21, 2.19, 0.53], [5.94, 6.54, 1.29], [9.2, 2.31, 4.13], [9.3, 7.18, 3.91], [1.67, 4.61, 10.6], [4.8, 5.65, 7.78], [10.1, 1.52, 10.92], [1.71, 8.2, 4.53], [8.41, 3.22, 10.54], [5.04, 4.34, 5.55], [7.88, 0.22, 5.16], [10.38, 5.68, 2.09], [5.81, 7.04, 5.82], [4.6, 0.5, 4.54], [9.26, 5.79, 9.93], [7.82, 5.33, 2.58], [0.61, 5.8, 7.28]], "Si": [[5.53, 5.68, 9.24], [5.59, 7.71, 0.25], [7.82, 1.79, 4.82], [6.29, 5.16, 2.05], [5.11, 1.55, 3.36], [1.31, 6.99, 8.05], [4.77, 5.82, 6.18], [8.45, 4.51, 9.56], [9.02, 8.77, 4.05], [7.68, 10.08, 6.15], [2.74, 7.79, 5.62], [9.02, 6.41, 2.5], [8.87, 0.16, 8.65], [4.91, 3.48, 0.01], [9.16, 2.72, 7.11], [7.88, 8.98, 1.57], [10.3, 10.43, 1.86], [0.29, 9.68, 8.68], [1.97, 3.61, 0.74], [11.03, 4.24, 2.41]]}}, "density": {"method": "The volume that VASP's r²SCAN+rVV10 gave after the learned potential's quench.", "known_error": "It was 4% from the measured density (root mean square) in 45 oxide glasses and dense films.", "g_per_cm3": 2.25}, "thermal_conductivity": {"method": "Calculated by the harmonic theory of Allen and Feldman, in r²SCAN+rVV10 without spin, by our plane-wave PAW DFT code. That relaxed the cell's atoms again at its volume, to 0.003 eV/Å, and found its force constants by perturbation theory, at 500 eV and Γ. They were interpolated to 4×4×4 wavevectors, with the long-ranged forces of the Born charges. A mode's diffusivity sums its couplings to the others by the heat flux, and we gave that sum's delta function a Gaussian's standard deviation of 1.4 meV, which is four spacings of the lower half of the modes. The modes have Bose–Einstein statistics, and the structure is frozen at every temperature. Anharmonicity, the long free paths of sound waves, any electrons' heat and a film's interfaces are left out.", "known_error": "It usually reads low, and it failed its check on films. For about 55 bulk oxide glasses at room temperature, it gave a median 0.8 of the measured value, and 0.65 to 1.1 for eight in ten. About a quarter of those were measured as diffusivities, which we multiplied by our own heat capacities. For 19 oxide and nitride films the median was 0.8 too, but that range was 0.5 to 1.6, and it predicted the changes between one laboratory's films no better than assuming none. In–Zn and In–Ga–Zn oxides read 0.45 to 0.75, and no oxide of Hf or Zr could be checked. Other temperatures are nearly unchecked, and the cold values can be much lower still, as Si₃N₄'s was at 100 K.", "at_300_k_w_per_m_k": 0.651, "along_x_y_and_z_at_300_k_w_per_m_k": [0.588, 0.689, 0.676], "by_temperature_w_per_m_k": {"100 K": 0.348, "150 K": 0.464, "200 K": 0.545, "250 K": 0.605, "300 K": 0.651, "400 K": 0.715, "500 K": 0.757, "600 K": 0.785}}, "dielectric_response": {"method": "Perturbation theory in r²SCAN+rVV10 by our DFT code, on a shifted 2×2×2 mesh, with the ions' part from the harmonic modes at Γ. One soft mode can dominate that part in a cell.", "known_error": "These weren't themselves checked against measurements. In 356 oxide cells both constants were a median 2% above those of a method in VASP, whose static constant erred by about 25% against measured oxides. That one was 1.6 to 1.8 times too high for five of nine films with much La or Zr, and only 0.4 to 0.6 of the four highest measured constants, those of Nb₂O₅, SrTa₂O₆, LaLuO₃ and a bismuth borate.", "electronic_dielectric_constant": 2.19, "static_dielectric_constant": 5.08, "mean_born_charges_e": {"B": 2.08, "Na": 1.08, "O": -1.55, "Si": 3.08}}, "run_times": ["r²SCAN+rVV10 relaxation, perturbation theory with a field and Allen–Feldman sums in our DFT code (100 atoms): 647 s on 16 vCPUs (Intel Xeon)."]}